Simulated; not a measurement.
{"formula": "FeCo2Ir", "space_group": "P4/mmm", "property": "magnetic ground state among collinear orders", "method": {"name": "r²SCAN", "program": "dft", "known_error": "On metals of V to Ni other than oxides and halides in our tests, it told rightly whether a magnet has a net moment or is an antiferromagnet in 82 of 96, made strong magnets' net moments 14% too large on average, and gave moments to 13 of 22 that have no magnetic order. Its competing phases and elements may have used any of our builds. Put on one zero, their energies agreed within 0.13 meV per atom in nine of ten, but about one magnetic run in fifty ended in another state."}, "notes": ["The moments are spins alone, and a site's is that within a sphere whose radius is about 0.4 of its atom's shortest bond.", "The values with spin–orbit coupling rest on a further run, with no atom moved and the spins started along c. All the others leave it out.", "Moments that are too large can reverse the polarisation's sign, as they do in iron.", "r²SCAN puts the magnetic metals Cr, Fe and Co too low in energy beside many of their compounds, so one that has been made can seem unstable, most of all where that element is among its competing phases.", "In our tests r²SCAN made most magnetic metals' net moments too large, a few by over half. A weak moment can be several times too large, and even a large one may not be real.", "The magnetic orders were compared without spin–orbit coupling, which is strong on Ir, and can change which is lowest."], "caution": "Some of these results are doubtful; see the notes after them.", "values": {"magnetic_order": "ferromagnetic", "kind_of_order_is_decided_in_this_method": true, "net_moment_μB_per_formula_unit": 7.93, "magnetisation_T": 1.87, "site_moments_μB": {"Fe": 3.16, "Co": 2.12, "Ir": 0.82}, "spin_polarisation_at_fermi_level_percent": -64, "with_spin_orbit": {"sizes_of_spin_moments_μB": {"Fe": 3.16, "Co": 2.1, "Ir": 0.8}, "net_spin_moment_μB_per_formula_unit": 7.89}, "without_it_on_the_same_k_points": {"sizes_of_spin_moments_μB": {"Fe": 3.16, "Co": 2.12, "Ir": 0.83}, "net_spin_moment_μB_per_formula_unit": 7.95}, "list_of_orders": [{"order": "parallel spins", "energy_meV_per_magnetic_atom": 0}, {"order": "spins opposed in 1/4 of the Co–Fe pairs at 2.52 Å, 1/3 of the Co–Co pairs at 2.91 Å and half of the Fe–Fe pairs at 2.92 Å", "energy_meV_per_magnetic_atom": 195}, {"order": "spins opposed in 1/4 of the Co–Fe pairs at 2.52 Å, 1/3 of the Co–Co pairs at 2.91 Å and none of the Fe–Fe pairs at 2.92 Å", "energy_meV_per_magnetic_atom": 207}, {"order": "Co opposed to Fe (spins opposed in all of the Co–Fe pairs at 2.52 Å, none of the Co–Co pairs at 2.91 Å and none of the Fe–Fe pairs at 2.92 Å) (1.5 μB on Co)", "energy_meV_per_magnetic_atom": 461}]}, "structure": {"cell": {"a": 4.12, "c": 2.918}, "sites": [["Fe", "1a", 0, 0, 0], ["Co", "2e", 0, 0.5, 0.5], ["Ir", "1c", 0.5, 0.5, 0]], "relaxed_in": "r²SCAN", "starting_structure": "a calculated one from the Alexandria database"}, "ground_state": {"method": "r²SCAN", "program": "dft", "energy_above_hull_meV_per_atom": 40}, "notes_on_the_results": {"notes": ["By their coarse meshes of k-points, the list's energies can be several meV off.", "The polarisation is averaged over about 0.1 eV, and is negative since it favours the minority spin.", "The crystal's relaxation moved far from the starting structure.", "The crystal's relaxation began in space group Cmmm with 4 atoms in the primitive cell, and ended within 0.03 Å of the higher symmetry of space group P4/mmm.", "This is the lowest state found from 17 collinear starts. The list's distances and energies, per Fe or Co atom, are from rougher runs with fewer k-points, on the structure relaxed from parallel spins. One opposed order ends in a cell of another shape, which differs from this one by a strain of up to 9%, and lies 146 meV per Fe or Co atom above this state. That isn't a coupling of the spins. An order that turns over less often, as with two layers up and two down, or unevenly, as with one spin in four, lies closer to parallel spins, at +146 meV per Fe or Co atom with the full k-points, but isn't counted as the best other state. The list leaves out further states, from +263 up."]}}